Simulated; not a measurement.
{"formula": "Y2MnPdC", "space_group": "P4/mmm", "property": "magnetic ground state among collinear orders", "method": {"name": "r²SCAN", "program": "dft", "known_error": "On metals of V to Ni other than oxides and halides in our tests, it told rightly whether a magnet has a net moment or is an antiferromagnet in 82 of 96, made strong magnets' net moments 14% too large on average, and gave moments to 13 of 22 that have no magnetic order. Its competing phases and elements may have used any of our builds. Put on one zero, their energies agreed within 0.13 meV per atom in nine of ten, but about one magnetic run in fifty ended in another state."}, "notes": ["The moments are spins alone, and a site's is that within a sphere whose radius is about 0.4 of its atom's shortest bond.", "Plain r²SCAN's moments in the antiferromagnetic metals that we tested were about right where the measured ones are large, but 1 to 2 μB too high where those are about 2 μB or less. Plain r²SCAN also gives moments, small or large, to many metals that have no magnetic order."], "caution": "Some of these results are doubtful; see the notes after them.", "structure": {"cell": {"a": 4.923, "c": 3.861}, "sites": [["Y", "2e", 0, 0.5, 0.5], ["Mn", "1a", 0, 0, 0], ["Pd", "1c", 0.5, 0.5, 0], ["C", "1b", 0, 0, 0.5]], "relaxed_in": "r²SCAN", "starting_structure": "a calculated one from the Alexandria database"}, "values": {"magnetic_order": "antiferromagnetic", "kind_of_order_is_decided_in_this_method": true, "net_moment_μB_per_formula_unit": 0.0, "site_moments_μB": {"Mn": [2.91, -2.91], "Pd": [0.07, -0.07]}, "list_of_orders": [{"order": "the ground state's order (spins opposed in all of the Mn–Mn pairs at 3.83 Å and none at 4.95 Å)", "energy_meV_per_magnetic_atom": -81}, {"order": "spins opposed in all of the Mn–Mn pairs at 3.83 Å and all at 4.95 Å", "energy_meV_per_magnetic_atom": -22}, {"order": "spins opposed in all of the Mn–Mn pairs at 3.83 Å and half at 4.95 Å", "energy_meV_per_magnetic_atom": -15.1}, {"order": "parallel spins", "energy_meV_per_magnetic_atom": 0}]}, "ground_state": {"method": "r²SCAN", "program": "dft", "energy_above_hull_meV_per_atom": 24}, "notes_on_the_results": {"notes": ["By their coarse meshes of k-points, the list's energies can be several meV off.", "Spins are opposed in all of the Mn–Mn pairs at 3.86 Å and in none at 4.92 Å. The spins form alternating (001) layers, 3.9 Å apart.", "This is the lowest state found from seven collinear starts. The list's distances and energies, per Mn, are from rougher runs with fewer k-points, on the structure relaxed from parallel spins. With the two compared states relaxed and with the full k-points, this state lies 93 meV per Mn below parallel spins. The list leaves out further states, from +51 up."]}}